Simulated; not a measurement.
{"property": "hyperfine couplings of a paramagnetic defect, as ESR and ENDOR would see them", "host": "hexagonal La₂O₃", "formula": "La2O3", "defect": "Al on a site of La next to Ge on a site of La", "symbol": "Al_La–Ge_La", "charge": 0, "spin_S": "1/2", "method": "Every coupling is calculated by DFT, and not measured, in the plane-wave PAW program VASP 6.6.1 (a patched build), with the tensors as in Szász, Hornos, Marsman and Gali (Phys. Rev. B 88, 075202). Each is under its method's name: the screened hybrid HSE06; DD-PBE0, an unscreened hybrid with a share of 1/ε∞ = 0.225 of exact exchange (with ε∞ from r²SCAN in our DFT code); the meta-GGA r²SCAN; or the GGA PBEsol. With less exact exchange a trapped carrier tends to spread further. The cell has 120 sites, on r²SCAN's lattice from our DFT code, with the Γ point alone, a cutoff of 400 eV and the PAW files Al_GW, Ge_d_GW, La_GW and O. The starting structure and the spin came from an earlier search over sites, shapes and spins, in r²SCAN and HSE06 in our DFT code. HSE06 relaxed it at that spin, aiming at forces under 0.05 eV/Å. Each method was then made self-consistent at that one structure and spin, from HSE06's orbitals. The contact term includes VASP's perturbative term for the core's polarisation at O, which VASP finds with a GGA's potential in every method. It leaves out the frozen core's polarisation at Al, Ge and La. No quadrupole coupling is given for La, as the field gradient there depends too much on the PAW file or on spin–orbit coupling. The calculation is scalar-relativistic, with no spin–orbit coupling, and so has no g shift and no orbital term. It has no vibrations either. Nuclear spins, moments and abundances are from EasySpin's table, after Stone (IAEA INDC(NDS)-0658 and 0650).", "lab_check": "For nuclei other than transition-metal guests' own, the method passed its check against 73 measured couplings of 45 centres: HSE06's median error in a coupling's size was 7%, with 65 within 30%. DD-PBE0's was 7%, r²SCAN's 10% and PBEsol's 19%. HSE06's median error in 16 measured quadrupole couplings' sizes was 8%, and 58 of 71 centres had the point group of their source's model. Signs weren't checked, and many of the measured values were read from abstracts or from others' tables. Another 8 measured centres have no finished calculation.", "known_error": "In tests in HSE06 on a few centres, the largest coupling of the atom with the most spin changed by up to 7% in a cell twice as large (5 centres, in SiC, AlN, Si₃N₄ and HfO₂), by up to 3% with a higher cutoff and finer grids (9 centres), and by under 1% when relaxed further (10). In the first two of those tests, weaker couplings changed by up to 11% and 6%. All of those were at the Γ point. For five more centres in smaller cells of InGaZnO₄, In₂O₃ and ZnO, three of them at a mean-value point, the higher cutoff and finer grids changed none by over 4%. In narrower gaps the spin reaches further, and the errors are larger: for Se⁺ in Si, in PBEsol, 512 sites on a mesh changed the nearest Si's coupling by about 20%, and a weaker one by over a factor of two. Each PAW file was tested on a few small radicals or free ions, against all-electron X2C in PySCF in the same functional, with the coupling's operator by our own code. Each isotope below has VASP's error in a for the worst test with s-like spin, and for the worst with pure p or d spin, whose a comes from polarisation alone, where there was such a test. Those errors are percentages of the all-electron HSE06 value, and a positive one lies on the side away from zero. With p or d spin, much of r²SCAN's and PBEsol's difference from HSE06 in a is this error in the core's treatment, so b and the atoms' spins compare the functionals more fairly. The field gradients weren't tested in that way. Quadrupole couplings of B, Zn, Ga, Ge and In may be somewhat off. Searching 61 defects again, with three times the random moves, found a lower state at 7 of their 183 stable charges (4%).", "definitions": "Couplings are for H = S·A·I, with the state's whole spin S, and include the sign of the isotope's magnetic moment. The isotropic part a is the contact term. The axial part b is half of the dipolar principal value of largest size, so an axial tensor has a + 2b along its axis and a − b across it. At g = 2, 28.0 MHz splits a line by 1 mT. Vzz is the electric field gradient's principal value of largest size, and η is |Vxx − Vyy|/|Vzz|. In the methods other than HSE06, b and Vzz are from the principal values whose axes lie nearest to HSE06's. An atom's spin is the net spin, in electrons, of all the space that is nearer to it than to any other atom, so a vacancy's is shared among its neighbours. The parts by angular momentum are those within its PAW sphere, which misses much of a diffuse orbital and can take in some of a neighbour's. Places are in Å from the defect's middle. They and the axes are in the Cartesian frame of the primitive cell below. A small v is a vacancy.", "notes": ["In the search this charge was never the lowest, at any Fermi level in the gap, so it would be seen only out of equilibrium, as after light or irradiation.", "The quadrupole coupling of Al may be somewhat too small, through its PAW file."], "structure_in_HSE06": {"in_words": "One Ge lies on a 7-fold site of La, with 3 O at 1.80 to 1.83 Å. One Al lies 0.76 Å from a 7-fold site of La, with 4 O at 1.77 to 1.86 Å. Those two atoms are 3.21 Å apart. Of the host's other atoms, these have drawn together: La–O from 3.68 to 2.98 Å.", "atoms_as_element_x_y_z_spin": ["Ge 0.95 0.54 -1.17 0.51", "Al -0.95 -0.54 1.17 0.00", "O 0.44 0.25 1.92 0.00", "O -1.05 -2.34 1.19 0.00", "O -2.55 0.27 1.18 0.00", "O 0.89 2.22 -0.52 0.10", "O 2.37 -0.35 -0.51 0.10", "O -0.57 -0.33 -0.63 0.08", "O 3.14 1.77 -2.75 0.05", "O 0.92 -2.13 -2.76 0.04", "O -1.36 1.81 -2.83 0.04", "La -2.97 0.56 -1.28 0.00", "La -0.99 -2.84 -1.29 0.00", "O -1.24 2.09 3.50 0.00", "O 1.19 -2.08 3.55 0.00", "O -3.39 -1.92 3.45 0.00", "O 0.90 0.48 -4.87 0.03", "La 0.78 2.66 1.98 0.01", "La 2.70 -0.66 1.98 0.01", "La 2.83 -0.65 -4.18 0.01", "La 0.87 2.75 -4.20 0.01", "La 4.74 0.52 -1.19 0.00", "La 2.86 3.84 -1.20 0.00"]}, "spin_on_all_atoms_by_element": {"HSE06": {"Al": 0.01, "Ge": 0.51, "La": 0.03, "O": 0.45}, "DD-PBE0": {"Al": 0.01, "Ge": 0.5, "La": 0.04, "O": 0.46}, "r²SCAN": {"Al": 0.01, "Ge": 0.49, "La": 0.04, "O": 0.47}, "PBEsol": {"Al": 0.01, "Ge": 0.45, "La": 0.06, "O": 0.49}}, "isotopes": {"⁷³Ge": {"I": "9/2", "γ/2π_MHz/T": -1.49, "Q_barn": -0.19, "natural_abundance_percent": 7.73, "tests_on_radicals": {"with s-like spin": {"all_electron_a_in_HSE06_MHz": -209, "VASP's_error_percent": {"HSE06": -3, "r²SCAN": -4, "PBEsol": 0}}, "with pure p spin": {"all_electron_a_in_HSE06_MHz": -60.2, "VASP's_error_percent": {"HSE06": -12, "r²SCAN": -18, "PBEsol": 1}}, "VASP's_error_in_b_in_HSE06_percent": -1}}, "²⁷Al": {"I": "5/2", "γ/2π_MHz/T": 11.103, "Q_barn": 0.1466, "natural_abundance_percent": 100.0, "tests_on_radicals": {"with s-like spin": {"all_electron_a_in_HSE06_MHz": 640, "VASP's_error_percent": {"HSE06": -1, "r²SCAN": -5, "PBEsol": 0}}, "with pure p spin": {"all_electron_a_in_HSE06_MHz": -118, "VASP's_error_percent": {"HSE06": 4, "r²SCAN": 11, "PBEsol": -4}}, "VASP's_error_in_b_in_HSE06_percent": 0}}, "¹⁷O": {"I": "5/2", "γ/2π_MHz/T": -5.774, "Q_barn": -0.0256, "natural_abundance_percent": 0.038, "tests_on_radicals": {"with s-like spin": {"all_electron_a_in_HSE06_MHz": -275, "VASP's_error_percent": {"HSE06": 3, "r²SCAN": 15, "PBEsol": 6}}, "with pure p spin": {"all_electron_a_in_HSE06_MHz": -58.8, "VASP's_error_percent": {"HSE06": 5, "r²SCAN": 69, "PBEsol": 19}}, "VASP's_error_in_b_in_HSE06_percent": 2}}, "¹³⁹La": {"I": "7/2", "γ/2π_MHz/T": 6.061, "Q_barn": 0.2, "natural_abundance_percent": 99.91, "tests_on_radicals": {"with pure d spin": "none", "with s-like spin": {"all_electron_a_in_HSE06_MHz": 2920, "VASP's_error_percent": {"HSE06": -8, "r²SCAN": -11, "PBEsol": -17}}, "VASP's_error_in_b_in_HSE06_percent": -2}}}, "about_the_shells": "No symmetry was imposed on the runs. The approximate point group has those of the crystal's operations that keep the nearby atoms within 0.07 Å (0.2 Å in a flexible network, if its bonds match), and the main spins and their couplings within 15%, in HSE06 or on a mesh if one was run. Spins and tensors are averaged over it, since the supercell and its k-point often have less symmetry than the defect. Where they split like nuclei by more than that, the group found is too low. A shell is the nuclei of one element that lie about as far from the defect's middle and whose principal values match within about 5% of the largest, by symmetry or by chance. Its values are their mean, and its place, neighbours and axis are those of one of them. Only the defect's own atoms, those with the most spin and the most strongly coupled are given, and none that lies nearly as close to the defect's image in the next cell. The values are for one frozen structure, whose spin can be gathered on fewer atoms than ESR finds. A real centre that hops or tunnels between like distortions shows their average, and one on another of the host's sites may differ.", "approximate_point_group": "C1", "shells": [{"nucleus": "⁷³Ge", "count": 1, "role": "the defect's own and the one with the most spin in HSE06", "place_Å": "0.95 0.54 -1.17", "neighbours": "3 O at 1.80 to 1.83 Å", "spin_on_each_atom": {"HSE06": 0.508, "DD-PBE0": 0.502, "r²SCAN": 0.491, "PBEsol": 0.448}, "spin_in_its_sphere_in_HSE06": {"s": 0.159, "p": 0.161, "d": 0.011}, "isotropic_a_MHz": {"HSE06": -556, "DD-PBE0": -554, "r²SCAN": -547, "PBEsol": -524}, "axial_b_MHz": {"HSE06": -19.7, "DD-PBE0": -19.4, "r²SCAN": -18.8, "PBEsol": -16.1}, "principal_values_in_HSE06_MHz": [-595, -537, -536], "axis_of_b_in_HSE06": "0.02 0.02 1.00", "quadrupole_coupling_eQVzz/h_MHz": {"HSE06": -14.6, "DD-PBE0": -14.4, "r²SCAN": -13.9, "PBEsol": -12.7}, "η_in_HSE06": 0.89}, {"nucleus": "²⁷Al", "count": 1, "role": "the defect's own", "place_Å": "-0.95 -0.54 1.17", "from_the_nearest_atom_with_the_most_spin_Å": 3.21, "neighbours": "4 O at 1.77 to 1.86 Å", "spin_on_each_atom": {"HSE06": 0.005, "DD-PBE0": 0.005, "r²SCAN": 0.005, "PBEsol": 0.005}, "spin_in_its_sphere_in_HSE06": {"s": 0.001, "p": 0.003, "d": 0.001}, "isotropic_a_MHz": {"HSE06": 7.93, "DD-PBE0": 8.13, "r²SCAN": 8.62, "PBEsol": 9.55}, "axial_b_MHz": {"HSE06": 1.5, "DD-PBE0": 1.52, "r²SCAN": 1.51, "PBEsol": 1.52}, "principal_values_in_HSE06_MHz": [10.9, 6.53, 6.33], "axis_of_b_in_HSE06": "-0.12 -0.07 0.99", "quadrupole_coupling_eQVzz/h_MHz": {"HSE06": 11.1, "DD-PBE0": 11.0, "r²SCAN": 10.5, "PBEsol": 10.5}, "η_in_HSE06": 0.42}, {"nucleus": "¹⁷O", "count": 1, "place_Å": "-0.57 -0.33 -0.63", "from_the_nearest_atom_with_the_most_spin_Å": 1.83, "neighbours": "1 Ge at 1.83 Å, 1 Al at 1.86 Å and 2 La at 2.63 to 2.64 Å", "spin_on_each_atom": {"HSE06": 0.077, "DD-PBE0": 0.078, "r²SCAN": 0.077, "PBEsol": 0.078}, "spin_in_its_sphere_in_HSE06": {"s": 0.007, "p": 0.062}, "isotropic_a_MHz": {"HSE06": -60.6, "DD-PBE0": -60.3, "r²SCAN": -62.5, "PBEsol": -56.3}, "core's_part_of_a_in_HSE06_MHz": 9.6, "axial_b_MHz": {"HSE06": -12.9, "DD-PBE0": -12.9, "r²SCAN": -13.0, "PBEsol": -12.2}, "principal_values_in_HSE06_MHz": [-86.3, -47.7, -47.7], "axis_of_b_in_HSE06": "-0.64 -0.36 0.68", "quadrupole_coupling_eQVzz/h_MHz": {"HSE06": -4.97, "DD-PBE0": -4.94, "r²SCAN": -4.8, "PBEsol": -4.67}, "η_in_HSE06": 0.38}, {"nucleus": "¹⁷O", "count": 2, "place_Å": "0.89 2.22 -0.52", "from_the_nearest_atom_with_the_most_spin_Å": 1.8, "neighbours": "1 Ge at 1.80 Å and 3 La at 2.55 to 2.71 Å", "spin_on_each_atom": {"HSE06": 0.101, "DD-PBE0": 0.101, "r²SCAN": 0.101, "PBEsol": 0.101}, "spin_in_its_sphere_in_HSE06": {"s": 0.005, "p": 0.084}, "isotropic_a_MHz": {"HSE06": -41.7, "DD-PBE0": -41.4, "r²SCAN": -45.1, "PBEsol": -38.6}, "core's_part_of_a_in_HSE06_MHz": 13.7, "axial_b_MHz": {"HSE06": -17.2, "DD-PBE0": -17.3, "r²SCAN": -17.3, "PBEsol": -15.9}, "principal_values_in_HSE06_MHz": [-76.1, -24.6, -24.5], "axis_of_b_in_HSE06": "-0.01 0.62 0.78", "quadrupole_coupling_eQVzz/h_MHz": {"HSE06": -5.28, "DD-PBE0": -5.25, "r²SCAN": -5.06, "PBEsol": -4.85}, "η_in_HSE06": 0.2}, {"nucleus": "¹⁷O", "count": 1, "place_Å": "3.14 1.77 -2.75", "from_the_nearest_atom_with_the_most_spin_Å": 2.96, "neighbours": "5 La at 2.46 to 2.87 Å", "spin_on_each_atom": {"HSE06": 0.053, "DD-PBE0": 0.053, "r²SCAN": 0.056, "PBEsol": 0.061}, "spin_in_its_sphere_in_HSE06": {"s": 0.003, "p": 0.039}, "isotropic_a_MHz": {"HSE06": -18.7, "DD-PBE0": -18.3, "r²SCAN": -21.1, "PBEsol": -15.1}, "core's_part_of_a_in_HSE06_MHz": 6.31, "axial_b_MHz": {"HSE06": -7.47, "DD-PBE0": -7.58, "r²SCAN": -8.18, "PBEsol": -8.13}, "principal_values_in_HSE06_MHz": [-33.7, -11.3, -11.2], "axis_of_b_in_HSE06": "0.83 0.46 -0.32", "quadrupole_coupling_eQVzz/h_MHz": {"HSE06": 0.89, "DD-PBE0": 0.89, "r²SCAN": 0.79, "PBEsol": 0.79}, "η_in_HSE06": 0.39}, {"nucleus": "¹³⁹La", "count": 2, "place_Å": "0.78 2.66 1.98", "from_the_nearest_atom_with_the_most_spin_Å": 3.8, "neighbours": "7 O at 2.34 to 2.76 Å", "spin_on_each_atom": {"HSE06": 0.005, "DD-PBE0": 0.005, "r²SCAN": 0.006, "PBEsol": 0.007}, "spin_in_its_sphere_in_HSE06": {"p": 0.001, "d": 0.003, "f": 0.001}, "isotropic_a_MHz": {"HSE06": 27.7, "DD-PBE0": 28.3, "r²SCAN": 30.4, "PBEsol": 34.2}, "axial_b_MHz": {"HSE06": 2.07, "DD-PBE0": 2.11, "r²SCAN": 2.08, "PBEsol": 2.29}, "principal_values_in_HSE06_MHz": [31.9, 25.7, 25.6], "axis_of_b_in_HSE06": "-0.13 0.07 0.99"}, {"nucleus": "¹⁷O", "count": 2, "place_Å": "-1.36 1.81 -2.83", "from_the_nearest_atom_with_the_most_spin_Å": 3.11, "neighbours": "5 La at 2.43 to 2.80 Å", "spin_on_each_atom": {"HSE06": 0.036, "DD-PBE0": 0.036, "r²SCAN": 0.038, "PBEsol": 0.042}, "spin_in_its_sphere_in_HSE06": {"s": 0.002, "p": 0.025}, "isotropic_a_MHz": {"HSE06": -12.2, "DD-PBE0": -12.0, "r²SCAN": -14.0, "PBEsol": -9.92}, "core's_part_of_a_in_HSE06_MHz": 3.97, "axial_b_MHz": {"HSE06": -4.78, "DD-PBE0": -4.87, "r²SCAN": -5.31, "PBEsol": -5.29}, "principal_values_in_HSE06_MHz": [-21.8, -7.43, -7.39], "axis_of_b_in_HSE06": "0.81 -0.47 0.34", "quadrupole_coupling_eQVzz/h_MHz": {"HSE06": 1.1, "DD-PBE0": 1.09, "r²SCAN": 0.97, "PBEsol": 0.96}, "η_in_HSE06": 0.32}, {"nucleus": "¹³⁹La", "count": 1, "place_Å": "4.85 2.75 -4.22", "from_the_nearest_atom_with_the_most_spin_Å": 5.42, "neighbours": "7 O at 2.38 to 2.80 Å", "spin_on_each_atom": {"HSE06": 0.003, "DD-PBE0": 0.003, "r²SCAN": 0.003, "PBEsol": 0.004}, "spin_in_its_sphere_in_HSE06": {"p": 0.001, "d": 0.001}, "isotropic_a_MHz": {"HSE06": 17.2, "DD-PBE0": 17.6, "r²SCAN": 21.5, "PBEsol": 23.5}, "axial_b_MHz": {"HSE06": 2.39, "DD-PBE0": 2.46, "r²SCAN": 2.77, "PBEsol": 3.33}, "principal_values_in_HSE06_MHz": [21.9, 14.9, 14.7], "axis_of_b_in_HSE06": "-0.65 -0.38 0.66"}], "agreement_between_methods": {"about": "Each is against HSE06. The overlap is 1 − Σ|s − s′|/Σ(|s| + |s′|) over all atoms, and is 1 where their spins are the same. The counts and the mean are over the shells above that have a principal value of 5 MHz or more in HSE06, and the mean is of the changes' sizes, in the principal value whose axis lies nearest to that of HSE06's largest. DD-PBE0 has nearly HSE06's share of exact exchange in this host, so their agreement is little test.", "DD-PBE0": {"overlap_of_the_atoms'_spins": 0.99, "shells_with_the_same_sign_of_a": "8 of 8", "same_strongest_shell": true, "mean_change_in_the_largest_principal_value_percent": 1}, "r²SCAN": {"overlap_of_the_atoms'_spins": 0.98, "shells_with_the_same_sign_of_a": "8 of 8", "same_strongest_shell": true, "mean_change_in_the_largest_principal_value_percent": 9}, "PBEsol": {"overlap_of_the_atoms'_spins": 0.94, "shells_with_the_same_sign_of_a": "8 of 8", "same_strongest_shell": true, "mean_change_in_the_largest_principal_value_percent": 13}}, "host_crystal": {"space_group": "P-3m1", "primitive_cell_Å": ["3.9352 0.0000 0.0000", "-1.9676 3.4080 0.0000", "0.0000 0.0000 6.1270"], "supercell_matrix": [[2, 4, 0], [2, -2, 0], [-1, -2, -2]], "nearest_image_Å": 13.6}, "run_times": ["a rough start in PBEsol or PBEsol+U, an HSE06 relaxation, and the couplings in HSE06 and then in the three other methods, in VASP (120 atoms): 11,781 s on 16 vCPUs (AMD EPYC)."]}